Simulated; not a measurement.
{"formula": "RbK2AlP2", "space_group": "Ibam", "property": "relaxed structure and formation energy", "method": {"name": "r²SCAN+rVV10", "program": "dft"}, "notes": ["A learned potential took the relaxation's first steps, and DFT finished it. No distortion of lower symmetry was looked for, except any that an order of spins or orbitals brings, so the crystal may be unstable against one.", "The hull is built from a list of measured and predicted phases of these elements, in the same method. Most of those were relaxed by a learned potential and then loosely by DFT, which in a few left the potential's cell as it was.", "The formation energy is relative to bcc Rb, bcc K, fcc Al and black P (measured enthalpies usually start from red P or else from white P, which lies higher).", "Our list of phases has no other structure of this formula, so none was compared."], "caution": "Some of these results are doubtful; see the notes after them.", "values": {"formation_energy_eV_per_atom": -0.61, "energy_above_hull_meV_per_atom": 23, "cohesive_energy_eV_per_atom": 2.86, "band_gap_eV": 0.97, "gap_is_direct": true, "least_direct_gap_eV": 0.97, "density_g_per_cm3": 2.35, "volume_Å3_per_atom": 29.71, "magnetic_order": "none", "dimensions_of_bonding": 3, "is_polar": false, "nearest_neighbours_Å": {"Al–P": 2.44, "K–P": 3.17, "Rb–Rb": 3.22}, "neighbours": {"Rb": "2 Rb at 3.22 Å, 4 P at 3.35 Å and 4 K at 3.88 Å", "K": "5 P at 3.17 to 3.78 Å, 2 Al at 3.38 Å, 2 K at 3.82 Å and 2 Rb at 3.88 Å", "Al": "4 P at 2.44 Å [AlP₄ tetrahedron, angles 97 to 119°]", "P": "2 Al at 2.44 Å (83° apart), 4 K (1 at 3.17, 1 at 3.30 and 2 at 3.48 Å) and 2 Rb at 3.35 Å"}, "shortest_distances_of_other_pairs_Å": {"Al–Al": 3.22}, "lowest_mixture_of_other_formulas": [{"formula": "K3AlP2", "space_group": "P-1", "share_of_atoms": 0.5, "formation_energy_eV_per_atom": -0.635, "structure_is_from": "the Materials Project"}, {"formula": "Rb2KAlP2", "space_group": "Ibam", "share_of_atoms": 0.5, "formation_energy_eV_per_atom": -0.631, "structure_is_from": "Alexandria"}], "energy_above_that_mixture_meV_per_atom": 23}, "structure": {"cell": {"a": 8.025, "b": 13.774, "c": 6.449}, "sites": [["Rb", "4a", 0, 0, 0.25], ["K", "8j", 0.193, 0.3162, 0], ["Al", "4b", 0.5, 0, 0.25], ["P", "8j", 0.1679, 0.5904, 0]], "relaxed_in": "r²SCAN+rVV10", "before_relaxation": {"source": "a calculated one, made by putting other elements into a structure from the Materials Project or the Crystallography Open Database and relaxing it with the learned potential PET-OMat", "space_group": "Ibam", "cell": {"a": 8.109, "b": 14.007, "c": 6.567}, "sites": [["Rb", "4a", 0, 0, 0.25], ["K", "8j", 0.1839, 0.3141, 0], ["Al", "4b", 0.5, 0, 0.25], ["P", "8j", 0.1688, 0.5885, 0]]}}, "notes_on_the_results": {"notes": ["Through its 4 P, Al shares edges with 2 Al. That count leaves out Rb and K.", "No moments survive from a start with parallel spins.", "The band gap is direct, at Γ.", "At its size, the gap in r²SCAN+rVV10 is typically 20 to 40% too narrow, by our tests, and can be under half the real one."], "on_the_method": {"known_error": "On compounds with a large volume per atom in our tests, it missed measured formation enthalpies by 0.06 eV per atom and volumes by 1.7% on average. Its competing phases and elements may have used any of our builds. Put on one zero, their energies agreed within 0.13 meV per atom in nine of ten, but about one magnetic run in fifty ended in another state."}}, "run_times": {"relaxation_and_ground_state": ["The learned potential PET-MAD, first guess at the structure, which DFT may not use (12 atoms): 9 s on 4 vCPUs (AMD EPYC).", "r²SCAN+rVV10 single point, 2 runs (12 atoms): 16 s (32 k-points, spin-polarised) and 17 s (120 k-points) on 4 vCPUs (Intel Xeon).", "r²SCAN+rVV10 relaxation (12 atoms, 72 k-points, 5 steps): 6 s on 16 vCPUs (AMD EPYC).", "r²SCAN+rVV10 single point with band energies (12 atoms, 72 k-points, bands at 80 k-points): 12 s on 16 vCPUs (Intel Xeon).", "r²SCAN+rVV10 single point with band energies (12 atoms, 72 k-points, bands at 16 k-points): 12 s on 4 vCPUs (Intel Xeon).", "Together these used 8.4 vCPU-minutes."]}}